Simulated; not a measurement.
{"formula": "Ba5Si3", "space_group": "P4/ncc", "property": "surface energy and work function", "of": {"face": "(1 0 0)", "termination": "Ba, with Ba at 1.13 Å and Si at 1.96 Å beneath it as cut"}, "method": {"name": "r²SCAN on a slab", "program": "dft", "known_error": "In our r²SCAN tests on four faces of Fe and Ni, work functions were 0.25 to 1.0 eV too low, and Fe's mean surface energy matched measurement; other magnets' are untested."}, "notes": ["The slab was started in the crystal's magnetic order, and no other was tried at the face.", "The surface stress is rough: in our test on one face of a metal, it went from 0.8 to 1.9 N/m with the mesh and the thickness.", "The cut isn't flat, but goes round some atoms.", "The cut breaks 17.0 Ba–Si (3.37 to 3.54 Å) and 14.2 Ba–Ba (3.99 to 4.16 Å) bonds per nm², for the two new faces together.", "The slab is bare and stoichiometric. A learned potential (PET-OMat) chose its cut and starting positions, from which r²SCAN relaxed it. A reconstruction may have been missed, and no other thickness was tried."], "caution": "Some of these results are doubtful; see the notes after them.", "values": {"surface_energy_J_per_m2": 0.65, "work_function_eV": 2.09, "tensile_surface_stress_averaged_over_directions_N_per_m": 0.4, "outer_atoms_move_out_from_slab_middle_A": {"Ba": -0.75}}, "structure": {"origin_choice": 2, "cell": {"a": 8.51, "c": 16.574}, "sites": [["Ba", "4c", 0.25, 0.25, 0.2166], ["Ba", "16g", 0.0515, 0.5813, 0.1096], ["Si", "4c", 0.25, 0.25, 0.0099], ["Si", "8f", 0.1486, 0.8514, 0.25]], "relaxed_in": "r²SCAN", "starting_structure": "a measured one from the Crystallography Open Database", "slab": {"atoms": 64, "thickness_A": 17.0, "surface_cell": {"a": 8.51, "b": 16.57, "gamma": 90.0}}}, "ground_state": {"method": "r²SCAN", "program": "dft", "energy_above_hull_meV_per_atom": 13, "magnetic_order": "ferromagnetic", "kind_of_order_is_decided_in_this_method": false}, "notes_on_the_results": {"notes": ["Relaxing forms new Ba–Si bonds of 3.45 Å in place of severed ones.", "It moves Ba atoms by up to 1.3 Å, so the values are of a face that has rearranged, and may no longer end as it was cut.", "Another cut of this face gives 0.58 J/m².", "The remaining notes are on the crystal's structure and ground state.", "Learned potentials relaxed some other structures of this formula and put them higher, and DFT didn't calculate them, so one may still be lower.", "DFT often gives a metal weak moments that the real one lacks, so this one's may not be real."]}, "run_times": {"this_property": ["The learned potential PET-OMat, first guess at the structure, which DFT may not use (32 atoms): 8 s on 4 vCPUs (AMD EPYC).", "The learned potential PET-OMat, screening and relaxations of candidate slabs, 4 runs: from 71 s (at most 96 atoms, 1 face) to 4.8 min (at most 96 atoms, 12 faces) on 16 vCPUs, summing to 9.1 min.", "r²SCAN relaxation in a fixed cell, 4 runs (spin-polarised, cell with vacuum): from 53 s (32 atoms, 25 k-points, 4 steps) to 8.3 min (64 atoms, 15 k-points, 11 steps) on 16 vCPUs (AMD EPYC), summing to 22 min.", "r²SCAN single point, 7 runs (spin-polarised): from 50 s (32 atoms, 49 k-points, cell with vacuum) to 5.6 min (96 atoms, 15 k-points, cell with vacuum) on 16 vCPUs (AMD EPYC), summing to 21 min.", "Together these used 14 vCPU-hours.", "These runs were for 4 cuts of its faces together."]}}